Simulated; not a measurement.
{"formula": "DyBi2O4I", "space_group": "P4/mmm", "property": "point defect", "of": {"defect": "interstitial H"}, "method": {"name": "r²SCAN supercell at one k-point, searched from several starting structures in PBEsol, corrected for its size, and set against HSE06's band edges", "program": "VASP 6.6.1, with our DFT code for the band edges and the permittivity, and pydefect 0.10.1 for the correction", "known_error": "Hydrogen's levels were 0.07 eV from measured ones on average in eight semiconductors; formation energies were 0.5 eV off for Schottky and Frenkel pairs, nearly all in halides, and a like calculation of neutral oxygen vacancies was 0.8 eV off."}, "notes": ["Charges from +1 to −1 were calculated, in a supercell of 64 atoms whose images lie 11.1 Å apart. There, at one mean-value k-point, away from Γ, VASP relaxed ten defect structures with PBEsol, and then, with r²SCAN, the best at each charge that the defect held. A relaxation stops, often at its first step in the second functional, once it is predicted to gain under 4 meV more in the first or 8 meV in the second, and that gain is counted. One that runs out of steps may have up to 50 meV left. The size correction (after Kumagai and Oba) uses a static permittivity of 18 to 29 by axis.", "The competing phases have Dy only as trivalent, so a real phase with another valence could raise the defect's least cost.", "The remaining notes are on the crystal's structure and ground state.", "Dy is calculated as trivalent, with its 4f electrons held in the core, so their moment and levels are left out. Its PAW file is pslibrary's, regenerated with an added f projector that was set by agreement with VASP.", "The gap in r²SCAN is typically 20 to 30% too narrow, by our tests.", "With spin–orbit coupling a gap in r²SCAN is usually too narrow, so it needn't be nearer the real one than the gap without.", "The ground state's values with spin–orbit coupling are our DFT code's without it, plus the changes that VASP finds in r²SCAN, since our DFT code can't add it with our PAW files that hold 4f electrons in the core."], "caution": "Some of these results are doubtful; see the notes after them.", "values": {"host_band_gap_eV": 2.17, "stable_charges": [1, -1], "further_charges_may_be_stable": true, "transition_levels": [{"charges": "+1/-1", "above_valence_band_eV": 2.16, "below_conduction_band_eV": 0.01}], "formation_energy_with_fermi_level_at_valence_band_top_eV": {"+1": -0.46, "-1": 3.86}, "formation_energy_with_fermi_level_in_mid_gap_eV": 0.62, "growth_for_these_energies": {"favours_the_defect": "most", "chemical_potentials_from_elements_at_0_K_eV": {"H": -0.71}, "in_equilibrium_with": ["H₂ gas at 1000 K and 1 bar"]}}, "structure": {"cell": {"a": 3.907, "c": 9.677}, "sites": [["Dy", "1a", 0, 0, 0], ["Bi", "2h", 0.5, 0.5, 0.2543], ["O", "4i", 0, 0.5, 0.1414], ["I", "1b", 0, 0, 0.5]], "relaxed_in": "r²SCAN", "starting_structure": "a measured one from the Crystallography Open Database"}, "ground_state": {"method": "r²SCAN", "program": "our DFT code", "energy_above_hull_meV_per_atom": 0, "magnetic_order_without_4f_moments": "none"}, "notes_on_the_results": {"notes": ["Aligned by the mean electrostatic potential, HSE06's valence-band top lies 0.35 eV below r²SCAN's, and its conduction-band bottom 0.10 eV above r²SCAN's, whose gap is 1.72 eV with the supercell's settings. These values leave out spin–orbit coupling, which narrows the ground state's gap by 0.36 eV. The 4f electrons of Dy are held in the core, so any band edge, level or trapping that they would bring is left out. Unless it is said below, a deep level stays put while those edges move, so its depth changes by that edge's shift.", "The level (+1/−1) takes more than one electron at once, but there the charge 0 lies 0.00 eV higher by a hydrogen-like estimate, so near that a negative U isn't shown.", "At a charge of +1, it has 1 O at 0.99 Å. At a charge of −1, it has 2 Bi at 2.21 to 2.30 Å, 8 O at 2.46 to 2.49 Å and 4 Dy at 2.75 Å.", "H₂ is taken as no richer than at 1000 K and 1 bar, and all else is at 0 K. Steam and hydrogen's other gaseous compounds are counted only as solids at 0 K, so in a crystal that hydrogen reduces easily the true formation energy is higher. With the Fermi level less than 0.46 eV above the valence-band top its energy is below zero, so it would form until it had pushed the Fermi level back.", "The level (+1/−1) lies so near the conduction-band bottom that the charge −1 may not be stable. Only its likeliest places were calculated, so a lower one may have been missed. Only the nearest neighbours are listed, so longer bonds may be left out.", "The remaining notes are on the crystal's structure and ground state.", "The ground state's band edges weren't searched for again with spin–orbit coupling, so its gap with that may be too wide."]}, "run_times": {"this_property": ["Our DFT code, r²SCAN single point, 2 runs (8 atoms): 6 s (64 k-points) and 8 s (256 k-points) on 4 vCPUs (AMD EPYC).", "Our DFT code, HSE06 single point with band energies (8 atoms, 64 k-points, bands at 1 k-point): 21 s on 16 vCPUs (AMD EPYC).", "Our DFT code, r²SCAN single point with band energies (8 atoms, 128 k-points, bands at 4 k-points): 7 s on 4 vCPUs (AMD EPYC).", "Our DFT code, r²SCAN DFPT Γ-point phonons, permittivity and Born charges with their ground state (8 atoms, 100 k-points, 400-point k-mesh for the field's response in a reduced basis, 864-point k-mesh for the sum of the electric susceptibility): 1.9 min on 16 vCPUs (AMD EPYC).", "pydefect, finite-size charge corrections, 10 runs: 2 to 3 s each on 4 vCPUs, summing to 22 s.", "Its runs, timed or not, include those on the perfect crystal, and any on an element, but not those behind its hull of competing phases."]}}